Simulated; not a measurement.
{"formula": "Sr2GaSbS5", "space_group": "Cmc2_1", "property": "electronic permittivity and Born charges", "method": {"name": "HSE06 perturbation theory, with the ions held, on the structure from r²SCAN", "program": "dft", "known_error": "In our tests of HSE06 on 19 crystals without moments, the electronic permittivity was typically 2% from the measured one, and at worst 35% too low."}, "notes": ["The indices and the reflectance, at normal incidence, hold well below the gap and above the vibrations, and the polarisability is by Clausius and Mossotti's relation. A single permittivity is a mean over directions, and the single index and the reflectance follow from the mean electronic permittivity. The principal indices are listed lowest first, and the birefringence is their spread.", "Tensors have x along a and y in the plane of a and b, and a Born tensor is that of the atom at its site's listed position, with a row for each direction of the field. An element's sites are numbered in the structure's order.", "The values leave out spin–orbit coupling.", "The remaining notes are on the crystal's structure and ground state.", "The gap in r²SCAN is typically 20 to 30% too narrow, by our tests."], "caution": "Some of these results are doubtful; see the notes after them.", "structure": {"cell": {"a": 3.949, "b": 17.59, "c": 12.548}, "sites": [["Sr", "4a", 0, 0.1132, 0], ["Sr", "4a", 0, 0.1268, 0.3528], ["Ga", "4a", 0, 0.452, 0.2653], ["Sb", "4a", 0, 0.202, 0.6461], ["S", "4a", 0, 0.0153, 0.6749], ["S", "4a", 0, 0.2858, 0.0006], ["S", "4a", 0, 0.3249, 0.3078], ["S", "4a", 0, 0.3405, 0.6745], ["S", "4a", 0, 0.4917, 0.9253]], "relaxed_in": "r²SCAN", "starting_structure": "a calculated one from the Alexandria database"}, "values": {"electronic_permittivity": 6.18, "refractive_index": 2.49, "principal_refractive_indices": [2.386, 2.396, 2.666], "birefringence": 0.281, "reflectance_below_the_gap": 0.182, "electronic_polarisability_Å3_per_formula_unit": 32.9, "electronic_permittivity_tensor": [[7.11, 0, 0], [0, 5.74, 0], [0, 0, 5.69]], "born_charges_e": [{"site": "Sr1", "mean": 2.71, "tensor": [[2.34, 0, 0], [0, 2.74, 0.16], [0, 0.38, 3.06]]}, {"site": "Sr2", "mean": 2.72, "tensor": [[2.52, 0, 0], [0, 2.92, -0.3], [0, 0.39, 2.73]]}, {"site": "Ga", "mean": 2.5, "tensor": [[3.09, 0, 0], [0, 2.61, 0.02], [0, 0.57, 1.81]]}, {"site": "Sb", "mean": 4.3, "tensor": [[6.61, 0, 0], [0, 3.08, -0.65], [0, -0.41, 3.21]]}, {"site": "S1", "mean": -2.23, "tensor": [[-2.83, 0, 0], [0, -2.39, -0.11], [0, -0.16, -1.46]]}, {"site": "S2", "mean": -2.88, "tensor": [[-4.62, 0, 0], [0, -1.28, 0.08], [0, 0.12, -2.75]]}, {"site": "S3", "mean": -2.93, "tensor": [[-3.62, 0, 0], [0, -2.41, -0.43], [0, -0.5, -2.74]]}, {"site": "S4", "mean": -2.13, "tensor": [[-1.63, 0, 0], [0, -2.91, -0.3], [0, -0.1, -1.84]]}, {"site": "S5", "mean": -2.07, "tensor": [[-1.86, 0, 0], [0, -2.35, -0.02], [0, 0.26, -2.02]]}]}, "ground_state": {"method": "r²SCAN", "program": "dft", "energy_above_hull_meV_per_atom": 31, "magnetic_order": "none"}, "notes_on_the_results": {"notes": ["Those differ slightly, which adds to the error of any difference between the runs, and can by itself fail a check.", "The field's first k-mesh was too coarse, so HSE06's response is from a finer one.", "The structure's stability wasn't tested in HSE06. In r²SCAN a vibration at Γ is imaginary, at 42i cm⁻¹."]}, "run_times": {"this_property": ["HSE06 single point (18 atoms, 10 k-points): 29 s on 16 vCPUs (Intel Xeon).", "HSE06 DFPT permittivity and Born charges with their ground state (18 atoms, 10 k-points): 14 min on 16 vCPUs (Intel Xeon).", "r²SCAN DFPT permittivity and Born charges with their ground state (18 atoms, 10 k-points): 29 s on 16 vCPUs (AMD EPYC).", "r²SCAN DFPT permittivity and Born charges with their ground state (18 atoms, 40 k-points, further k-points of its own for the field's response): 58 s on 16 vCPUs (AMD EPYC).", "HSE06 DFPT permittivity and Born charges with their ground state (18 atoms, 81 k-points, further k-points of its own for the field's response): 12 min on 32 vCPUs (Intel Xeon).", "Together these used 10 vCPU-hours."]}}